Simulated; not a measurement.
{"formula": "KYS2", "space_group": "R-3m", "property": "electronic permittivity and Born charges", "method": {"name": "HSE06 perturbation theory, with the ions held, on the structure from r²SCAN+rVV10", "program": "dft", "known_error": "In our tests of HSE06 on 19 crystals without moments, the electronic permittivity was typically 2% from the measured one, and at worst 35% too low."}, "notes": ["The indices and the reflectance, at normal incidence, hold well below the gap and above the vibrations, and the polarisability is by Clausius and Mossotti's relation. A single permittivity is a mean over directions, and the single index and the reflectance follow from the mean electronic permittivity. The principal indices are listed lowest first, and the birefringence is their spread.", "Tensors have x along a and y in the plane of a and b, and a Born tensor is that of the atom at its site's listed position, with a row for each direction of the field.", "The structure's stability wasn't tested in HSE06.", "The remaining notes are on the crystal's structure and ground state.", "The gap in r²SCAN+rVV10 is typically 20 to 30% too narrow, by our tests."], "values": {"electronic_permittivity": 4.31, "refractive_index": 2.08, "principal_refractive_indices": [1.927, 2.147, 2.147], "birefringence": 0.22, "reflectance_below_the_gap": 0.122, "electronic_polarisability_Å3_per_formula_unit": 12.8, "electronic_permittivity_tensor": [[4.61, 0, 0], [0, 4.61, 0], [0, 0, 3.71]], "born_charges_e": [{"site": "K", "mean": 1.25, "tensor": [[1.03, 0, 0], [0, 1.03, 0], [0, 0, 1.68]]}, {"site": "Y", "mean": 3.37, "tensor": [[4.1, 0, 0], [0, 4.1, 0], [0, 0, 1.91]]}, {"site": "S", "mean": -2.31, "tensor": [[-2.56, 0, 0], [0, -2.56, 0], [0, 0, -1.8]]}]}, "structure": {"cell": {"a": 4.025, "c": 21.805}, "sites": [["K", "3a", 0, 0, 0], ["Y", "3b", 0, 0, 0.5], ["S", "6c", 0, 0, 0.2348]], "relaxed_in": "r²SCAN+rVV10", "starting_structure": "a measured one from the Crystallography Open Database"}, "ground_state": {"method": "r²SCAN+rVV10", "program": "dft", "energy_above_hull_meV_per_atom": 0, "magnetic_order": "none"}, "run_times": {"this_property": ["HSE06 single point (4 atoms, 32 k-points): 7 s on 16 vCPUs (AMD EPYC).", "HSE06 DFPT permittivity and Born charges with their ground state (4 atoms, 32 k-points, further k-points of its own for the field's response): 23 s on 16 vCPUs (AMD EPYC).", "Together these used 8.0 vCPU-minutes."]}}